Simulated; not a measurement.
{"formula": "Y3PtO", "space_group": "Cmcm", "property": "electric field gradients and quadrupole couplings", "method": {"name": "r²SCAN", "program": "dft", "known_error": "In our tests on 74 crystals, 83 quadrupole couplings of various elements lay typically 10% from the measured ones, and within 25% four times in five, though small ones can be far off."}, "notes": ["The gradients are for atoms at rest. Vzz is the tensor's principal value of largest size. A coupling is the size of eQVzz/h, for the isotope's tabulated quadrupole moment Q (Stone, IAEA, INDC(NDS)-0833, 2021). A site's number counts its element's sites in the structure's order.", "Spin–orbit coupling is left out, which can move the gradients at and beside Pt. In our tests it moved some heavy elements' by next to nothing, and Bi's in Bi₂Se₃ by over half."], "caution": "Some of these results are doubtful; see the notes after them.", "values": {"sites": {"Y1": {"Vzz_1e21_V_per_m2": -6.04, "asymmetry": 0.48}, "Y2": {"Vzz_1e21_V_per_m2": 3.22, "asymmetry": 0.09}, "Pt": {"Vzz_1e21_V_per_m2": null}, "O": {"Vzz_1e21_V_per_m2": 1.27, "asymmetry": 0.67, "Vzz_axis": "along a", "isotope": "17O", "quadrupole_coupling_size_MHz": 0.784, "highest_NQR_line_MHz": 0.219}}}, "structure": {"cell": {"a": 3.665, "b": 12.1, "c": 9.333}, "sites": [["Y", "4c", 0, 0.0653, 0.25], ["Y", "8f", 0, 0.369, 0.0655], ["Pt", "4c", 0, 0.7489, 0.25], ["O", "4a", 0, 0, 0]], "relaxed_in": "r²SCAN", "starting_structure": "a calculated one from the Alexandria database"}, "ground_state": {"method": "r²SCAN", "program": "dft", "energy_above_hull_meV_per_atom": 63, "magnetic_order": "none"}, "notes_on_the_results": {"notes": ["In 10²¹ V/m², Vzz comes out as +30.8 (asymmetry 0.42) at Pt. That isn't given as a value, since it's what is left of large parts that cancel, on which our codes have disagreed.", "By Löwdin's projections, O's p orbital along the axis of Vzz holds 1.65 electrons, and the two across it 1.67 each on average. These counts move charge from anions to cations, so they compare only between sites with like neighbours, and to about 0.03 electron. In our tests an imbalance of under 0.2 electron followed the gradient poorly.", "At Y1 and Y2, a coarser mesh of k-points may change the gradient by up to a quarter, or by 0.04 × 10²¹ V/m² where it is small."]}, "run_times": {"this_property": ["r²SCAN single point with electric field gradients, 2 runs (10 atoms): 12 s (960 k-points) and 25 s (1,920 k-points) on 16 vCPUs (AMD EPYC).", "r²SCAN single point (10 atoms, 432 k-points): 28 s on 4 vCPUs (AMD EPYC).", "Together these used 12 vCPU-minutes."]}}